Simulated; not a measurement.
{"series": "on hydroxylated rutile SnO₂(110), with 4.7 terminal OH and 4.7 bridging OH per nm²: HfL₄ binds at O–H and loses L as HL", "what_changes": "the ligand L", "about": "These values are gathered from the members' own records, and the series may have further members that aren't given here. A pair of members is compared in the methods that have both. The methods disagree on it if two put it in opposite orders, each by more than any stated margin, and it's otherwise too close to tell if one is within that margin. Signs are counted likewise. A percentage is null where the mean size is within the margin. Agreement between methods doesn't show that they're right.", "quantities": [{"quantity": "the largest rise on the whole way from the reactants to the products, any desorption included, in eV", "methods_and_checks": ["Plane-wave PAW DFT on slabs in the DFT code, with no zero-point terms. A learned potential proposed the structures, r²SCAN+rVV10 converged them, and any other method is a single point on those. This sort of step missed our check against measurements. Against 4 measured apparent activation energies, of silanes with silica's OH and of water with Al–CH₃, with zero-point terms added, r²SCAN+rVV10 was off by 0.27 eV on average (31% of their mean size), and too low in 2. On the same structures the error was 0.26 eV (30%) in HSE06-D3(BJ), 0.28 eV (33%) in rev-vdW-DF2, 0.48 eV (56%) in RPBE. Of 5 differences over 0.3 eV between those cases, r²SCAN+rVV10 had the right sign in 3, and was off by 0.45 eV (55%) on average. One reference was measured in supercritical CO₂, and one is our slope through two measured rates. No barrier of a metal precursor, or on a nitride, was checked. As a rough test of energies, one molecule's ligand exchanges in r²SCAN+rVV10 released this share of a whole cycle's measured heat, which includes the film's condensation: 72% for Al₂O₃. RPBE has no dispersion term, so can put a state that dispersion binds, as it does a large adsorbed molecule, far too high. The methods' agreement is therefore also counted without it."], "members": [{"member": "Cl", "note": "Its own record lists a doubt.", "r²SCAN+rVV10": 1.14, "HSE06-D3(BJ)": 1.12, "rev-vdW-DF2": 0.93, "RPBE": 0.73}, {"member": "NMe₂", "note": "No saddle was found. Its own record lists a doubt.", "HSE06-D3(BJ)": 0.33, "rev-vdW-DF2": 0.26, "RPBE": 0.04}]}, {"quantity": "the reaction energy, in eV", "methods_and_checks": ["Plane-wave PAW DFT on slabs in the DFT code, with no zero-point terms. A learned potential proposed the structures, r²SCAN+rVV10 converged them, and any other method is a single point on those. This sort of step missed our check against measurements. Against 4 measured apparent activation energies, of silanes with silica's OH and of water with Al–CH₃, with zero-point terms added, r²SCAN+rVV10 was off by 0.27 eV on average (31% of their mean size), and too low in 2. On the same structures the error was 0.26 eV (30%) in HSE06-D3(BJ), 0.28 eV (33%) in rev-vdW-DF2, 0.48 eV (56%) in RPBE. Of 5 differences over 0.3 eV between those cases, r²SCAN+rVV10 had the right sign in 3, and was off by 0.45 eV (55%) on average. One reference was measured in supercritical CO₂, and one is our slope through two measured rates. No barrier of a metal precursor, or on a nitride, was checked. As a rough test of energies, one molecule's ligand exchanges in r²SCAN+rVV10 released this share of a whole cycle's measured heat, which includes the film's condensation: 72% for Al₂O₃. RPBE has no dispersion term, so can put a state that dispersion binds, as it does a large adsorbed molecule, far too high. The methods' agreement is therefore also counted without it."], "members": [{"member": "Cl", "note": "Its own record lists a doubt.", "r²SCAN+rVV10": -0.77, "HSE06-D3(BJ)": -1.0, "rev-vdW-DF2": -0.49, "RPBE": 0.2}, {"member": "NMe₂", "note": "Its own record lists a doubt.", "HSE06-D3(BJ)": -2.0, "rev-vdW-DF2": -1.79, "RPBE": -0.38}]}]}